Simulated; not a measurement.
{"series": "A molecule breaks one of a surface atom's bonds (the etchant: HF; the proton's relay: H₂O; the surface: amorphous Si₃N₄ with 4.3 NH₂ and 4.3 NH per nm²; the site: 3; the bond: to *N (a back bond); the atom's bonds to the solid: 3)", "what_changes": "the atom's end groups", "about": "These values are gathered from the members' own records, and the series may have further members that aren't given here. A pair of members is compared in the methods that have both. The methods disagree on it if two put it in opposite orders, each by more than any stated margin, and it's otherwise too close to tell if one is within that margin. Signs are counted likewise. A percentage is null where the mean size is within the margin. Agreement between methods doesn't show that they're right.", "quantities": [{"quantity": "the barrier from the lowest earlier minimum on the surface to the saddle, in eV", "methods_and_checks": [{"for": ["(NH₂)"], "about": "Plane-wave PAW DFT on slabs in VASP 6.6.1, with no zero-point terms. A learned potential proposed the structures, r²SCAN+rVV10 converged them, and any other method is a single point on those. Where 17 saddles from the same search were set against experiments, mostly for small molecules on silicon and metals, r²SCAN+rVV10's energy from the gas was off by 0.38 eV on average (70% of their mean size), and too low in 16. Against seven measured activation energies of eliminations from silanes, halodisilanes and germanes in the gas, r²SCAN+rVV10 with zero-point terms was off by 0.18 eV on average (8%), and missed our mark on the changes between like reactions (0.28 eV off, or about 100% of their mean size). On those molecules ωB97M-V (7%) and CCSD(T) (5%) met our marks. The highest step of one atom's removal didn't predict the measured activation energies of eight whole etches of Si and SiO₂, and missed our mark. Three of those, all by halogens or their atoms, had a stage for which no path to a stable product was found, and the other five were off by 0.8 eV on average (about 80%). These checks, and any counts of repeated searches, are from calculations in our DFT code, another code. The quickest 26 of 28 steps that were searched afresh in both codes had the same sort of outcome, though in one a search found only a part of the path. Their r²SCAN+rVV10 barriers and other energies differed by a mean 0.018 eV (under 2%), and by at most 0.05 eV but for two reaction energies (0.13 and 0.28 eV), whose searches probably found different products. The other 2 weren't compared. RPBE has no dispersion term, so can put a state that dispersion binds, as it does a large adsorbed molecule, far too high. The methods' agreement is therefore also counted without it."}, {"for": ["F"], "about": "Plane-wave PAW DFT on slabs in VASP 6.6.1, with no zero-point terms. A learned potential proposed the structures, r²SCAN+rVV10 converged them, and any other method is a single point on those. Where 17 saddles from the same search were set against experiments, mostly for small molecules on silicon and metals, r²SCAN+rVV10's energy from the gas was off by 0.38 eV on average (70% of their mean size), and too low in 16. Against seven measured activation energies of eliminations from silanes, halodisilanes and germanes in the gas, r²SCAN+rVV10 with zero-point terms was off by 0.18 eV on average (8%), and missed our mark on the changes between like reactions (0.28 eV off, or about 100% of their mean size). On those molecules ωB97M-V (7%) and CCSD(T) (5%) met our marks. The highest step of one atom's removal didn't predict the measured activation energies of eight whole etches of Si and SiO₂, and missed our mark. Three of those, all by halogens or their atoms, had a stage for which no path to a stable product was found, and the other five were off by 0.8 eV on average (about 80%). These checks, and any counts of repeated searches, are from calculations in our DFT code, another code. The quickest 26 of 28 steps that were searched afresh in both codes had the same sort of outcome, though in one a search found only a part of the path. Their r²SCAN+rVV10 barriers and other energies differed by a mean 0.018 eV (under 2%), and by at most 0.05 eV but for two reaction energies (0.13 and 0.28 eV), whose searches probably found different products. The other 2 weren't compared. RPBE has no dispersion term, so can put a state that dispersion binds, as it does a large adsorbed molecule, far too high. The methods' agreement is therefore also counted without it. A value “on a cluster” is a hybrid's on the slab, corrected to the named method on a cluster that is cut from it, and so isn't independent of that hybrid's."}], "members": [{"member": "(NH₂)", "note": "Its own record lists a doubt. In its adsorbed complex a proton is shared or has passed to a base. A proton is held on the way by the surface's own N, so the surface helps this path as a base or a relay would. The relay gives its proton to the NH₂ on the reacting atom itself, which delivers it at the highest saddle, without the relay. Between the saddles that group turns and the water moves by 4 Å, which wasn't followed. ", "r²SCAN+rVV10": 1.43, "HSE06-D3(BJ)": 1.48, "rev-vdW-DF2": 1.53, "RPBE": 1.58}, {"member": "F", "note": "Its own record lists a doubt.", "r²SCAN+rVV10": 2.23, "CCSD(T) on a cluster": 2.36, "HSE06-D3(BJ)": 2.33, "rev-vdW-DF2": 2.17, "RPBE": 2.12, "ωB97M-V on a cluster": 2.25}], "agreement": {"margin": 0.03, "all methods but RPBE and CCSD(T) on a cluster and ωB97M-V on a cluster": {"on_each_member's_sign": {"agree": 2, "disagree": 0}, "on_each_pair's_order": {"agree": 1, "disagree": 0}}, "all methods": {"on_each_member's_sign": {"agree": 2, "disagree": 0}, "on_each_pair's_order": {"agree": 1, "disagree": 0}}, "HSE06-D3(BJ) against r²SCAN+rVV10": {"on_each_member's_sign": {"agree": 2, "disagree": 0}, "on_each_pair's_order": {"agree": 1, "disagree": 0}, "mean_difference": 0.075, "mean_absolute_difference_as_percent_of_the_mean_size": 4.1, "mean_absolute_difference_in_changes_between_members_as_percent_of_their_mean_size": 6.3}, "rev-vdW-DF2 against r²SCAN+rVV10": {"on_each_member's_sign": {"agree": 2, "disagree": 0}, "on_each_pair's_order": {"agree": 1, "disagree": 0}, "mean_difference": 0.02, "mean_absolute_difference_as_percent_of_the_mean_size": 4.4, "mean_absolute_difference_in_changes_between_members_as_percent_of_their_mean_size": 20.0}, "RPBE against r²SCAN+rVV10": {"on_each_member's_sign": {"agree": 2, "disagree": 0}, "on_each_pair's_order": {"agree": 1, "disagree": 0}, "mean_difference": 0.02, "mean_absolute_difference_as_percent_of_the_mean_size": 7.1, "mean_absolute_difference_in_changes_between_members_as_percent_of_their_mean_size": 32.5}}}, {"quantity": "the largest rise on the whole way from the reactants to the products, any desorption included, in eV", "methods_and_checks": [{"for": ["(NH₂)"], "about": "Plane-wave PAW DFT on slabs in VASP 6.6.1, with no zero-point terms. A learned potential proposed the structures, r²SCAN+rVV10 converged them, and any other method is a single point on those. Where 17 saddles from the same search were set against experiments, mostly for small molecules on silicon and metals, r²SCAN+rVV10's energy from the gas was off by 0.38 eV on average (70% of their mean size), and too low in 16. Against seven measured activation energies of eliminations from silanes, halodisilanes and germanes in the gas, r²SCAN+rVV10 with zero-point terms was off by 0.18 eV on average (8%), and missed our mark on the changes between like reactions (0.28 eV off, or about 100% of their mean size). On those molecules ωB97M-V (7%) and CCSD(T) (5%) met our marks. The highest step of one atom's removal didn't predict the measured activation energies of eight whole etches of Si and SiO₂, and missed our mark. Three of those, all by halogens or their atoms, had a stage for which no path to a stable product was found, and the other five were off by 0.8 eV on average (about 80%). These checks, and any counts of repeated searches, are from calculations in our DFT code, another code. The quickest 26 of 28 steps that were searched afresh in both codes had the same sort of outcome, though in one a search found only a part of the path. Their r²SCAN+rVV10 barriers and other energies differed by a mean 0.018 eV (under 2%), and by at most 0.05 eV but for two reaction energies (0.13 and 0.28 eV), whose searches probably found different products. The other 2 weren't compared. RPBE has no dispersion term, so can put a state that dispersion binds, as it does a large adsorbed molecule, far too high. The methods' agreement is therefore also counted without it."}, {"for": ["F"], "about": "Plane-wave PAW DFT on slabs in VASP 6.6.1, with no zero-point terms. A learned potential proposed the structures, r²SCAN+rVV10 converged them, and any other method is a single point on those. Where 17 saddles from the same search were set against experiments, mostly for small molecules on silicon and metals, r²SCAN+rVV10's energy from the gas was off by 0.38 eV on average (70% of their mean size), and too low in 16. Against seven measured activation energies of eliminations from silanes, halodisilanes and germanes in the gas, r²SCAN+rVV10 with zero-point terms was off by 0.18 eV on average (8%), and missed our mark on the changes between like reactions (0.28 eV off, or about 100% of their mean size). On those molecules ωB97M-V (7%) and CCSD(T) (5%) met our marks. The highest step of one atom's removal didn't predict the measured activation energies of eight whole etches of Si and SiO₂, and missed our mark. Three of those, all by halogens or their atoms, had a stage for which no path to a stable product was found, and the other five were off by 0.8 eV on average (about 80%). These checks, and any counts of repeated searches, are from calculations in our DFT code, another code. The quickest 26 of 28 steps that were searched afresh in both codes had the same sort of outcome, though in one a search found only a part of the path. Their r²SCAN+rVV10 barriers and other energies differed by a mean 0.018 eV (under 2%), and by at most 0.05 eV but for two reaction energies (0.13 and 0.28 eV), whose searches probably found different products. The other 2 weren't compared. RPBE has no dispersion term, so can put a state that dispersion binds, as it does a large adsorbed molecule, far too high. The methods' agreement is therefore also counted without it. A value “on a cluster” is a hybrid's on the slab, corrected to the named method on a cluster that is cut from it, and so isn't independent of that hybrid's."}], "members": [{"member": "(NH₂)", "note": "Its own record lists a doubt. In its adsorbed complex a proton is shared or has passed to a base. A proton is held on the way by the surface's own N, so the surface helps this path as a base or a relay would. The relay gives its proton to the NH₂ on the reacting atom itself, which delivers it at the highest saddle, without the relay. Between the saddles that group turns and the water moves by 4 Å, which wasn't followed. ", "r²SCAN+rVV10": 1.43, "HSE06-D3(BJ)": 1.48, "rev-vdW-DF2": 1.53, "RPBE": 1.58}, {"member": "F", "note": "Its own record lists a doubt.", "r²SCAN+rVV10": 2.23, "CCSD(T) on a cluster": 2.36, "HSE06-D3(BJ)": 2.33, "rev-vdW-DF2": 2.17, "RPBE": 2.12, "ωB97M-V on a cluster": 2.25}], "agreement": {"margin": 0.03, "all methods but RPBE and CCSD(T) on a cluster and ωB97M-V on a cluster": {"on_each_member's_sign": {"agree": 2, "disagree": 0}, "on_each_pair's_order": {"agree": 1, "disagree": 0}}, "all methods": {"on_each_member's_sign": {"agree": 2, "disagree": 0}, "on_each_pair's_order": {"agree": 1, "disagree": 0}}, "HSE06-D3(BJ) against r²SCAN+rVV10": {"on_each_member's_sign": {"agree": 2, "disagree": 0}, "on_each_pair's_order": {"agree": 1, "disagree": 0}, "mean_difference": 0.075, "mean_absolute_difference_as_percent_of_the_mean_size": 4.1, "mean_absolute_difference_in_changes_between_members_as_percent_of_their_mean_size": 6.3}, "rev-vdW-DF2 against r²SCAN+rVV10": {"on_each_member's_sign": {"agree": 2, "disagree": 0}, "on_each_pair's_order": {"agree": 1, "disagree": 0}, "mean_difference": 0.02, "mean_absolute_difference_as_percent_of_the_mean_size": 4.4, "mean_absolute_difference_in_changes_between_members_as_percent_of_their_mean_size": 20.0}, "RPBE against r²SCAN+rVV10": {"on_each_member's_sign": {"agree": 2, "disagree": 0}, "on_each_pair's_order": {"agree": 1, "disagree": 0}, "mean_difference": 0.02, "mean_absolute_difference_as_percent_of_the_mean_size": 7.1, "mean_absolute_difference_in_changes_between_members_as_percent_of_their_mean_size": 32.5}}}, {"quantity": "the saddle's energy from the gas, in eV", "methods_and_checks": [{"for": ["(NH₂)"], "about": "Plane-wave PAW DFT on slabs in VASP 6.6.1, with no zero-point terms. A learned potential proposed the structures, r²SCAN+rVV10 converged them, and any other method is a single point on those. Where 17 saddles from the same search were set against experiments, mostly for small molecules on silicon and metals, r²SCAN+rVV10's energy from the gas was off by 0.38 eV on average (70% of their mean size), and too low in 16. Against seven measured activation energies of eliminations from silanes, halodisilanes and germanes in the gas, r²SCAN+rVV10 with zero-point terms was off by 0.18 eV on average (8%), and missed our mark on the changes between like reactions (0.28 eV off, or about 100% of their mean size). On those molecules ωB97M-V (7%) and CCSD(T) (5%) met our marks. The highest step of one atom's removal didn't predict the measured activation energies of eight whole etches of Si and SiO₂, and missed our mark. Three of those, all by halogens or their atoms, had a stage for which no path to a stable product was found, and the other five were off by 0.8 eV on average (about 80%). These checks, and any counts of repeated searches, are from calculations in our DFT code, another code. The quickest 26 of 28 steps that were searched afresh in both codes had the same sort of outcome, though in one a search found only a part of the path. Their r²SCAN+rVV10 barriers and other energies differed by a mean 0.018 eV (under 2%), and by at most 0.05 eV but for two reaction energies (0.13 and 0.28 eV), whose searches probably found different products. The other 2 weren't compared. RPBE has no dispersion term, so can put a state that dispersion binds, as it does a large adsorbed molecule, far too high. The methods' agreement is therefore also counted without it."}, {"for": ["F"], "about": "Plane-wave PAW DFT on slabs in VASP 6.6.1, with no zero-point terms. A learned potential proposed the structures, r²SCAN+rVV10 converged them, and any other method is a single point on those. Where 17 saddles from the same search were set against experiments, mostly for small molecules on silicon and metals, r²SCAN+rVV10's energy from the gas was off by 0.38 eV on average (70% of their mean size), and too low in 16. Against seven measured activation energies of eliminations from silanes, halodisilanes and germanes in the gas, r²SCAN+rVV10 with zero-point terms was off by 0.18 eV on average (8%), and missed our mark on the changes between like reactions (0.28 eV off, or about 100% of their mean size). On those molecules ωB97M-V (7%) and CCSD(T) (5%) met our marks. The highest step of one atom's removal didn't predict the measured activation energies of eight whole etches of Si and SiO₂, and missed our mark. Three of those, all by halogens or their atoms, had a stage for which no path to a stable product was found, and the other five were off by 0.8 eV on average (about 80%). These checks, and any counts of repeated searches, are from calculations in our DFT code, another code. The quickest 26 of 28 steps that were searched afresh in both codes had the same sort of outcome, though in one a search found only a part of the path. Their r²SCAN+rVV10 barriers and other energies differed by a mean 0.018 eV (under 2%), and by at most 0.05 eV but for two reaction energies (0.13 and 0.28 eV), whose searches probably found different products. The other 2 weren't compared. RPBE has no dispersion term, so can put a state that dispersion binds, as it does a large adsorbed molecule, far too high. The methods' agreement is therefore also counted without it. A value “on a cluster” is a hybrid's on the slab, corrected to the named method on a cluster that is cut from it, and so isn't independent of that hybrid's."}], "members": [{"member": "(NH₂)", "note": "Its own record lists a doubt. In its adsorbed complex a proton is shared or has passed to a base. A proton is held on the way by the surface's own N, so the surface helps this path as a base or a relay would. The relay gives its proton to the NH₂ on the reacting atom itself, which delivers it at the highest saddle, without the relay. Between the saddles that group turns and the water moves by 4 Å, which wasn't followed. ", "r²SCAN+rVV10": -0.23, "HSE06-D3(BJ)": -0.06, "rev-vdW-DF2": -0.04, "RPBE": 0.73}, {"member": "F", "note": "Its own record lists a doubt.", "r²SCAN+rVV10": 0.6, "CCSD(T) on a cluster": 0.95, "HSE06-D3(BJ)": 0.82, "rev-vdW-DF2": 0.64, "RPBE": 1.37, "ωB97M-V on a cluster": 0.8}], "agreement": {"margin": 0.03, "all methods but RPBE and CCSD(T) on a cluster and ωB97M-V on a cluster": {"on_each_member's_sign": {"agree": 2, "disagree": 0}, "on_each_pair's_order": {"agree": 1, "disagree": 0}}, "all methods": {"on_each_member's_sign": {"agree": 1, "disagree": 1}, "on_each_pair's_order": {"agree": 1, "disagree": 0}}, "HSE06-D3(BJ) against r²SCAN+rVV10": {"on_each_member's_sign": {"agree": 2, "disagree": 0}, "on_each_pair's_order": {"agree": 1, "disagree": 0}, "mean_difference": 0.195, "mean_absolute_difference_as_percent_of_the_mean_size": 47.0, "mean_absolute_difference_in_changes_between_members_as_percent_of_their_mean_size": 6.0}, "rev-vdW-DF2 against r²SCAN+rVV10": {"on_each_member's_sign": {"agree": 2, "disagree": 0}, "on_each_pair's_order": {"agree": 1, "disagree": 0}, "mean_difference": 0.115, "mean_absolute_difference_as_percent_of_the_mean_size": 27.7, "mean_absolute_difference_in_changes_between_members_as_percent_of_their_mean_size": 18.1}, "RPBE against r²SCAN+rVV10": {"on_each_member's_sign": {"agree": 1, "disagree": 1}, "on_each_pair's_order": {"agree": 1, "disagree": 0}, "mean_difference": 0.865, "mean_absolute_difference_as_percent_of_the_mean_size": 208.4, "mean_absolute_difference_in_changes_between_members_as_percent_of_their_mean_size": 22.9}}}, {"quantity": "the adsorption energy, in eV", "methods_and_checks": [{"for": ["(NH₂)"], "about": "Plane-wave PAW DFT on slabs in VASP 6.6.1, with no zero-point terms. A learned potential proposed the structures, r²SCAN+rVV10 converged them, and any other method is a single point on those. Where 17 saddles from the same search were set against experiments, mostly for small molecules on silicon and metals, r²SCAN+rVV10's energy from the gas was off by 0.38 eV on average (70% of their mean size), and too low in 16. Against seven measured activation energies of eliminations from silanes, halodisilanes and germanes in the gas, r²SCAN+rVV10 with zero-point terms was off by 0.18 eV on average (8%), and missed our mark on the changes between like reactions (0.28 eV off, or about 100% of their mean size). On those molecules ωB97M-V (7%) and CCSD(T) (5%) met our marks. The highest step of one atom's removal didn't predict the measured activation energies of eight whole etches of Si and SiO₂, and missed our mark. Three of those, all by halogens or their atoms, had a stage for which no path to a stable product was found, and the other five were off by 0.8 eV on average (about 80%). These checks, and any counts of repeated searches, are from calculations in our DFT code, another code. The quickest 26 of 28 steps that were searched afresh in both codes had the same sort of outcome, though in one a search found only a part of the path. Their r²SCAN+rVV10 barriers and other energies differed by a mean 0.018 eV (under 2%), and by at most 0.05 eV but for two reaction energies (0.13 and 0.28 eV), whose searches probably found different products. The other 2 weren't compared. RPBE has no dispersion term, so can put a state that dispersion binds, as it does a large adsorbed molecule, far too high. The methods' agreement is therefore also counted without it."}, {"for": ["F"], "about": "Plane-wave PAW DFT on slabs in VASP 6.6.1, with no zero-point terms. A learned potential proposed the structures, r²SCAN+rVV10 converged them, and any other method is a single point on those. Where 17 saddles from the same search were set against experiments, mostly for small molecules on silicon and metals, r²SCAN+rVV10's energy from the gas was off by 0.38 eV on average (70% of their mean size), and too low in 16. Against seven measured activation energies of eliminations from silanes, halodisilanes and germanes in the gas, r²SCAN+rVV10 with zero-point terms was off by 0.18 eV on average (8%), and missed our mark on the changes between like reactions (0.28 eV off, or about 100% of their mean size). On those molecules ωB97M-V (7%) and CCSD(T) (5%) met our marks. The highest step of one atom's removal didn't predict the measured activation energies of eight whole etches of Si and SiO₂, and missed our mark. Three of those, all by halogens or their atoms, had a stage for which no path to a stable product was found, and the other five were off by 0.8 eV on average (about 80%). These checks, and any counts of repeated searches, are from calculations in our DFT code, another code. The quickest 26 of 28 steps that were searched afresh in both codes had the same sort of outcome, though in one a search found only a part of the path. Their r²SCAN+rVV10 barriers and other energies differed by a mean 0.018 eV (under 2%), and by at most 0.05 eV but for two reaction energies (0.13 and 0.28 eV), whose searches probably found different products. The other 2 weren't compared. RPBE has no dispersion term, so can put a state that dispersion binds, as it does a large adsorbed molecule, far too high. The methods' agreement is therefore also counted without it. A value “on a cluster” is a hybrid's on the slab, corrected to the named method on a cluster that is cut from it, and so isn't independent of that hybrid's."}], "members": [{"member": "(NH₂)", "note": "Its own record lists a doubt. In its adsorbed complex a proton is shared or has passed to a base.", "r²SCAN+rVV10": -1.65, "HSE06-D3(BJ)": -1.54, "rev-vdW-DF2": -1.58, "RPBE": -0.86}, {"member": "F", "note": "Its own record lists a doubt.", "r²SCAN+rVV10": -1.63, "CCSD(T) on a cluster": -1.41, "HSE06-D3(BJ)": -1.51, "rev-vdW-DF2": -1.53, "RPBE": -0.75, "ωB97M-V on a cluster": -1.45}], "agreement": {"margin": 0.03, "all methods but RPBE and CCSD(T) on a cluster and ωB97M-V on a cluster": {"on_each_member's_sign": {"agree": 2, "disagree": 0}, "on_each_pair's_order": {"agree": 0, "disagree": 0, "too_close_to_tell": 1}}, "all methods": {"on_each_member's_sign": {"agree": 2, "disagree": 0}, "on_each_pair's_order": {"agree": 0, "disagree": 0, "too_close_to_tell": 1}}, "HSE06-D3(BJ) against r²SCAN+rVV10": {"on_each_member's_sign": {"agree": 2, "disagree": 0}, "on_each_pair's_order": {"agree": 0, "disagree": 0, "too_close_to_tell": 1}, "mean_difference": 0.115, "mean_absolute_difference_as_percent_of_the_mean_size": 7.0, "mean_absolute_difference_in_changes_between_members_as_percent_of_their_mean_size": null}, "rev-vdW-DF2 against r²SCAN+rVV10": {"on_each_member's_sign": {"agree": 2, "disagree": 0}, "on_each_pair's_order": {"agree": 0, "disagree": 0, "too_close_to_tell": 1}, "mean_difference": 0.085, "mean_absolute_difference_as_percent_of_the_mean_size": 5.2, "mean_absolute_difference_in_changes_between_members_as_percent_of_their_mean_size": null}, "RPBE against r²SCAN+rVV10": {"on_each_member's_sign": {"agree": 2, "disagree": 0}, "on_each_pair's_order": {"agree": 0, "disagree": 0, "too_close_to_tell": 1}, "mean_difference": 0.835, "mean_absolute_difference_as_percent_of_the_mean_size": 50.9, "mean_absolute_difference_in_changes_between_members_as_percent_of_their_mean_size": null}}}, {"quantity": "the reaction energy, in eV", "methods_and_checks": [{"for": ["(NH₂)"], "about": "Plane-wave PAW DFT on slabs in VASP 6.6.1, with no zero-point terms. A learned potential proposed the structures, r²SCAN+rVV10 converged them, and any other method is a single point on those. Where 17 saddles from the same search were set against experiments, mostly for small molecules on silicon and metals, r²SCAN+rVV10's energy from the gas was off by 0.38 eV on average (70% of their mean size), and too low in 16. Against seven measured activation energies of eliminations from silanes, halodisilanes and germanes in the gas, r²SCAN+rVV10 with zero-point terms was off by 0.18 eV on average (8%), and missed our mark on the changes between like reactions (0.28 eV off, or about 100% of their mean size). On those molecules ωB97M-V (7%) and CCSD(T) (5%) met our marks. The highest step of one atom's removal didn't predict the measured activation energies of eight whole etches of Si and SiO₂, and missed our mark. Three of those, all by halogens or their atoms, had a stage for which no path to a stable product was found, and the other five were off by 0.8 eV on average (about 80%). These checks, and any counts of repeated searches, are from calculations in our DFT code, another code. The quickest 26 of 28 steps that were searched afresh in both codes had the same sort of outcome, though in one a search found only a part of the path. Their r²SCAN+rVV10 barriers and other energies differed by a mean 0.018 eV (under 2%), and by at most 0.05 eV but for two reaction energies (0.13 and 0.28 eV), whose searches probably found different products. The other 2 weren't compared. RPBE has no dispersion term, so can put a state that dispersion binds, as it does a large adsorbed molecule, far too high. The methods' agreement is therefore also counted without it."}, {"for": ["F"], "about": "Plane-wave PAW DFT on slabs in VASP 6.6.1, with no zero-point terms. A learned potential proposed the structures, r²SCAN+rVV10 converged them, and any other method is a single point on those. Where 17 saddles from the same search were set against experiments, mostly for small molecules on silicon and metals, r²SCAN+rVV10's energy from the gas was off by 0.38 eV on average (70% of their mean size), and too low in 16. Against seven measured activation energies of eliminations from silanes, halodisilanes and germanes in the gas, r²SCAN+rVV10 with zero-point terms was off by 0.18 eV on average (8%), and missed our mark on the changes between like reactions (0.28 eV off, or about 100% of their mean size). On those molecules ωB97M-V (7%) and CCSD(T) (5%) met our marks. The highest step of one atom's removal didn't predict the measured activation energies of eight whole etches of Si and SiO₂, and missed our mark. Three of those, all by halogens or their atoms, had a stage for which no path to a stable product was found, and the other five were off by 0.8 eV on average (about 80%). These checks, and any counts of repeated searches, are from calculations in our DFT code, another code. The quickest 26 of 28 steps that were searched afresh in both codes had the same sort of outcome, though in one a search found only a part of the path. Their r²SCAN+rVV10 barriers and other energies differed by a mean 0.018 eV (under 2%), and by at most 0.05 eV but for two reaction energies (0.13 and 0.28 eV), whose searches probably found different products. The other 2 weren't compared. RPBE has no dispersion term, so can put a state that dispersion binds, as it does a large adsorbed molecule, far too high. The methods' agreement is therefore also counted without it. A value “on a cluster” is a hybrid's on the slab, corrected to the named method on a cluster that is cut from it, and so isn't independent of that hybrid's."}], "members": [{"member": "(NH₂)", "note": "Its own record lists a doubt. In its adsorbed complex a proton is shared or has passed to a base.", "r²SCAN+rVV10": -1.29, "HSE06-D3(BJ)": -1.12, "rev-vdW-DF2": -1.09, "RPBE": -0.64}, {"member": "F", "note": "Its own record lists a doubt.", "r²SCAN+rVV10": -1.23, "CCSD(T) on a cluster": -1.09, "HSE06-D3(BJ)": -1.06, "rev-vdW-DF2": -1.03, "RPBE": -0.6, "ωB97M-V on a cluster": -1.14}], "agreement": {"margin": 0.03, "all methods but RPBE and CCSD(T) on a cluster and ωB97M-V on a cluster": {"on_each_member's_sign": {"agree": 2, "disagree": 0}, "on_each_pair's_order": {"agree": 1, "disagree": 0}}, "all methods": {"on_each_member's_sign": {"agree": 2, "disagree": 0}, "on_each_pair's_order": {"agree": 1, "disagree": 0}}, "HSE06-D3(BJ) against r²SCAN+rVV10": {"on_each_member's_sign": {"agree": 2, "disagree": 0}, "on_each_pair's_order": {"agree": 1, "disagree": 0}, "mean_difference": 0.17, "mean_absolute_difference_as_percent_of_the_mean_size": 13.5, "mean_absolute_difference_in_changes_between_members_as_percent_of_their_mean_size": 0.0}, "rev-vdW-DF2 against r²SCAN+rVV10": {"on_each_member's_sign": {"agree": 2, "disagree": 0}, "on_each_pair's_order": {"agree": 1, "disagree": 0}, "mean_difference": 0.2, "mean_absolute_difference_as_percent_of_the_mean_size": 15.9, "mean_absolute_difference_in_changes_between_members_as_percent_of_their_mean_size": 0.0}, "RPBE against r²SCAN+rVV10": {"on_each_member's_sign": {"agree": 2, "disagree": 0}, "on_each_pair's_order": {"agree": 1, "disagree": 0}, "mean_difference": 0.64, "mean_absolute_difference_as_percent_of_the_mean_size": 50.8, "mean_absolute_difference_in_changes_between_members_as_percent_of_their_mean_size": 33.3}}}]}